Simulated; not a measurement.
{"formula": "ThCoSiC", "space_group": "P4/nmm", "property": "Bader charges", "method": {"name": "r²SCAN, with Bader's analysis of the density", "program": "our DFT code", "known_error": "In our tests on over 100 crystals, our DFT code's and VASP's mean charges of an element differed by 0.01 e in the median, and by about 0.3 e at most, in perchlorates, where our DFT code's match a calculation with all the electrons."}, "notes": ["A Bader charge is not an oxidation state: in a salt it's usually smaller, and in an alloy it also counts how the atoms share the space.", "Our own script averages the atoms' charges, and gives any maximum of the density on a bond between two like atoms of a non-metal or metalloid to those atoms.", "Electrons between the atoms, as in an electride, count as an atom's unless the density has a maximum there.", "The values leave out spin–orbit coupling."], "values": {"mean_charges_e": {"Th": 2.09, "Co": -0.64, "Si": 0.82, "C": -2.28}, "mean_basin_volumes_Å3": {"Th": 19.8, "Co": 13.9, "Si": 10.8, "C": 16.3}}, "structure": {"origin_choice": 2, "cell": {"a": 3.834, "c": 8.273}, "sites": [["Th", "2c", 0.25, 0.25, 0.3341], ["Co", "2a", 0.75, 0.25, 0], ["Si", "2c", 0.25, 0.25, 0.8579], ["C", "2c", 0.25, 0.25, 0.6324]], "relaxed_in": "r²SCAN", "starting_structure": "a calculated one from the Alexandria database"}, "ground_state": {"method": "r²SCAN", "program": "our DFT code", "energy_above_hull_meV_per_atom": 0, "magnetic_order": "none"}, "run_times": {"this_property": ["Our DFT code, r²SCAN single point with Bader charges (8 atoms, 726 k-points): 14 s on 4 vCPUs (AMD EPYC)."]}}